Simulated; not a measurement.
{"formula": "CuMnRhO6", "space_group": "P-31c", "property": "magnetic ground state among collinear orders", "method": {"name": "r²SCAN", "program": "dft", "known_error": "On insulators without a U in our tests, it told rightly whether a magnet has a net moment or is an antiferromagnet in 124 of 135, missed measured ordered moments by 0.4 μB on average, and gave an order to 9 of 22 that really have none. Its competing phases and elements may have used any of our builds. Put on one zero, their energies agreed within 0.13 meV per atom in nine of ten, but about one magnetic run in fifty ended in another state."}, "notes": ["The moments are spins alone, and a site's is that within a sphere whose radius is about 0.4 of its atom's shortest bond. That holds only a third to three quarters of a 4d or 5d ion's spin.", "r²SCAN binds monovalent Cu in oxides too weakly against divalent Cu and the metal, by about 0.1 eV for each Cu atom in our test against measurement. So it makes Cu₂O unstable against CuO and Cu, though the real one is stable."], "caution": "Some of these results are doubtful; see the notes after them.", "values": {"magnetic_order": "antiferromagnetic", "kind_of_order_is_decided_in_this_method": false, "net_moment_μB_per_formula_unit": 0.0, "site_moments_μB": {"Cu": [0.85, -0.85], "Mn": [2.31, -2.31], "Rh": [0.57, -0.57], "O": [0.29, -0.29, 0.02, -0.02]}, "list_of_orders": [{"order": "the ground state's order (spins opposed in none of the Mn–Rh pairs at 2.83 Å, half of the Cu–Mn pairs at 3.54 Å and all of the Mn–Mn pairs at 5.10 Å)", "energy_meV_per_magnetic_atom": -28}, {"order": "Cu and Rh opposed to Mn (spins opposed in all of the Mn–Rh pairs at 2.83 Å, all of the Cu–Mn pairs at 3.54 Å and none of the Mn–Mn pairs at 5.10 Å) (0.8 μB on Rh)", "energy_meV_per_magnetic_atom": -27}, {"order": "spins opposed in all of the Mn–Rh pairs at 2.83 Å, half of the Cu–Mn pairs at 3.54 Å and none of the Mn–Mn pairs at 5.10 Å", "energy_meV_per_magnetic_atom": -21}, {"order": "parallel spins (0.8 μB on Rh)", "energy_meV_per_magnetic_atom": 0}, {"order": "Mn opposed to Rh (spins opposed in all of the Mn–Rh pairs at 2.83 Å, none of the Cu–Mn pairs at 3.54 Å and none of the Mn–Mn pairs at 5.10 Å)", "energy_meV_per_magnetic_atom": 33}]}, "structure": {"cell": {"a": 4.889, "c": 8.469}, "sites": [["Cu", "2b", 0, 0, 0], ["Mn", "2c", "1/3", "2/3", 0.25], ["Rh", "2d", "2/3", "1/3", 0.25], ["O", "12i", 0.0101, 0.3527, 0.1273]], "relaxed_in": "r²SCAN", "starting_structure": "a calculated one from the Alexandria database"}, "ground_state": {"method": "r²SCAN", "program": "dft", "energy_above_hull_meV_per_atom": 137}, "notes_on_the_results": {"notes": ["By their coarse meshes of k-points, the list's energies can be several meV off.", "The magnetic order is undecided, since the lowest states are too close to rank with confidence. One of them has a net moment of 1.0 μB per formula unit, and the values are for another. Spins are parallel out to 2.82 Å, and opposed in half of the Cu–Mn pairs at 3.53 Å and in half of the Cu–Rh pairs at 3.53 Å. The spins form (001) layers 2.1 Å apart, two up and two down.", "This is the lowest state found from 28 collinear starts. The list's distances and energies, per Cu or Mn or Rh atom, are from rougher runs with fewer k-points, on the structure relaxed from parallel spins. With the two compared states relaxed and with the full k-points, this state lies 47 meV per Cu or Mn or Rh atom below parallel spins. The list leaves out further states, from −14.9 up.", "The Cu, Mn and Rh ions lie on a symmetry axis and, by a rough count from the net moment, may have their d level partly filled, and no run started from a Jahn–Teller distortion that alternates from ion to ion. So r²SCAN could have missed a gap that needs such a distortion, or an order of the orbitals or charges.", "In its magnetic order, a distortion shifts atoms by up to 0.06 Å, which is averaged out in the structure that is given. Before that averaging, Cu has 6 O (3 at 1.99 and 3 at 2.04 Å); Mn has 6 O (3 at 1.86 and 3 at 1.89 Å).", "Without a U, the gap in r²SCAN of a compound with moments on an open d shell can be several times too narrow.", "The ground state leaves out spin–orbit coupling, which is strong on Rh, and can change or remove the moments, and with them the order and any gap."]}}